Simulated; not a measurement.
{"material": "YSn₃ on AlN(10-10)", "family": "contacts to nitride semiconductors", "design": {"semiconductor": "AlN", "face": "(10-10)", "contact": "YSn3"}, "name": "YSn₃ on AlN(10-10)", "semiconductor": "AlN", "semiconductor_face": "(10-10)", "contact": "YSn3", "contact_structure": "relaxed from COD 4343790", "contact_space_group": "Pm-3m", "spin": "none, so any magnetic order is left out", "terminating_element": null, "segregated_element": null, "method": "Periodic cells of alternating semiconductor and contact, each with two interfaces and its own orientation of the contact, which takes the strain. The learned potential PET-MAD chose each cell's endings and arrangement. Our DFT code then relaxed all but the semiconductor's middle in r²SCAN (PAW, 480 eV). A barrier joins r²SCAN's Fermi level to the bulk's HSE06 band edges through the electrostatic potential in that middle, with spin–orbit coupling in the valence edge. It and the interface energy are means of the cell's two interfaces. The interface energy is against the bulk semiconductor and the strained contact, whose strain energy is the learned potential's, at the chemical potentials given, which are in the middle of any range that is left free, and against the pure element for any added atoms. That with no reservoir has each cell at the potentials that favour it least, of those that the two crystals allow. A relaxation has settled once its forces are under 0.12 eV/Å and the next step promises under 0.03 eV, or once they are under 0.35 eV/Å and two steps have gained under 0.03 eV.", "check_against_measurements": {"summary": "This method failed its comparison with measurements on such contacts. Against published electron barriers of 13 contacts on GaN and AlN, it was 1.16 eV off (root mean square), though studies of n-type and p-type layers differ by more than that among themselves. Within one study, the difference between two contacts was 1.00 eV off, which is worse than the 0.42 eV of predicting none. AlGaN₂, BN, most compounds and interface energies are unchecked. That comparison came before the search was made to favour stoichiometric faces, and a rerun of most of its cases was still worse than predicting none. The calculated gaps of GaN and AlN are 3.15 and 5.61 eV, against a measured 3.43 (Liu et al., MRS Proceedings) and 6.02 (Physical Review B 82, 075208, 2010). So these values are this method's, and aren't known to be a real contact's.", "properties": {}}, "notes": ["every interface is clean and at 0 K; the search lets the outer 3 to 4 Å of each crystal mix, which for a reactive metal can take up most or all of the contact, as that may be only 11 Å thick", "the search is short and can miss the lowest arrangement, and the barriers have no image lowering or band bending", "the k-mesh is shifted to leave out the zone's centre, so states at a band's very edge aren't sampled; a negative barrier means that the Fermi level lies in the band, and its size is rough", "VASP supplied the band edges' small steps from the k-mesh to the true extrema, and the spin–orbit shift", "in choosing the cells, any more or less N than a stoichiometric face has was priced at whichever end of the semiconductor's range of chemical potentials favours it least"], "electron_barrier_eV": 2.51, "hole_barrier_eV": 3.1, "hse06_band_gap_eV": 5.61, "interface_energy_J_per_m2": 1.08, "interface_energy_with_no_reservoir_J_per_m2": 1.51, "values_are": "means over the cells", "cells_without_a_result": 0, "barrier_standard_error_eV": 0.19, "barrier_standard_error_is": "from the 0.27 eV by which such a contact's cells usually scatter", "chemical_potentials_against_the_elements_eV": {"Al": -1.63, "N": -1.63, "Y": -1.0, "Sn": -0.33}, "cells": [{"contact_face": "(110)", "contact_strains_percent": [5.9, -6.5], "area_angstrom2": 30.9, "formula": "Al36N36Sn12Y6", "electron_barrier_eV": 2.49, "hole_barrier_eV": 3.11, "interface_energy_J_per_m2": 0.96, "rough_electron_barriers_at_the_semiconductors_upper_and_lower_faces_from_the_field_in_its_middle_eV": [2.4, 2.59], "k_mesh": [6, 4, 1], "largest_force_eV_per_angstrom": 0.098, "relaxation_settled": true, "thickest_mixed_layer_angstrom": 0.0, "contact_atoms": 18, "contact_atoms_over_3.6_angstrom_from_the_semiconductors": 12, "structure_from_the_learned_potential": {"lattice_angstrom": [[0.0, 4.974, 0.0], [-6.212, 0.0, 0.0], [-0.034, 0.278, 40.325]], "species": ["Y", "Sn", "Sn", "Y", "Sn", "Sn", "Y", "N", "Al", "Al", "N", "Al", "N", "N", "Al", "N", "Al", "Al", "N", "N", "N", "Al", "Al", "Al", "N", "Al", "N", "Al", "N", "Al", "N", "Al", "N", "Al", "N", "Al", "N", "Al", "N", "Al", "N", "Al", "N", "Al", "N", "Al", "N", "Al", "N", "Al", "N", "Al", "N", "Al", "N", "Al", "N", "Al", "N", "Al", "N", "Al", "N", "Al", "Al", "N", "N", "N", "Al", "Al", "N", "Al", "N", "N", "Al", "Al", "Al", "N", "N", "Y", "Sn", "Sn", "Y", "Sn", "Sn", "Sn", "Sn", "Y", "Sn", "Sn"], "cartesian_positions_angstrom": [[-3.095, 0.432, -18.128], [-6.22, 0.36, -17.437], [-1.617, 2.913, -16.307], [-4.753, 2.813, -15.685], [-3.008, 0.315, -14.428], [-5.974, 0.332, -14.033], [-1.453, 2.784, -13.019], [-3.025, 3.068, -11.226], [-0.013, 4.939, -11.192], [-3.099, 4.915, -11.174], [-0.082, 3.068, -11.175], [-4.657, 2.498, -10.429], [-4.652, 0.591, -10.387], [-1.566, 0.606, -10.316], [-1.562, 2.496, -10.182], [-4.655, 3.074, -8.578], [-4.659, 4.975, -8.537], [-1.555, 4.978, -8.481], [-1.557, 3.091, -8.448], [-6.202, 0.599, -7.638], [-3.118, 0.599, -7.633], [-6.188, 2.499, -7.615], [-3.131, 2.498, -7.608], [0.004, 0.013, -5.821], [0.007, 3.088, -5.834], [-3.109, 0.012, -5.819], [-3.113, 3.088, -5.829], [-1.553, 2.501, -4.931], [-1.553, 0.602, -4.931], [-4.659, 2.501, -4.931], [-4.659, 0.602, -4.931], [-4.659, 0.014, -3.138], [-4.659, 3.089, -3.138], [-1.553, 0.014, -3.138], [-1.553, 3.089, -3.138], [0.0, 2.501, -2.242], [0.0, 0.602, -2.242], [-3.106, 2.501, -2.242], [-3.106, 0.602, -2.242], [-3.106, 0.014, -0.448], [-3.106, 3.089, -0.448], [0.0, 0.014, -0.448], [0.0, 3.089, -0.448], [-4.659, 2.501, 0.448], [-4.659, 0.602, 0.448], [-1.553, 2.501, 0.448], [-1.553, 0.602, 0.448], [-1.553, 0.014, 2.242], [-1.553, 3.089, 2.242], [-4.659, 0.014, 2.242], [-4.659, 3.089, 2.242], [-3.106, 2.501, 3.138], [-3.106, 0.602, 3.138], [0.0, 2.501, 3.138], [0.0, 0.602, 3.138], [0.0, 0.014, 4.931], [0.0, 3.089, 4.931], [-3.106, 0.014, 4.931], [-3.106, 3.089, 4.931], [-1.556, 2.5, 5.82], [-1.56, 0.603, 5.832], [-4.655, 2.5, 5.82], [-4.652, 0.603, 5.832], [-1.576, 4.987, 7.611], [-4.634, 4.987, 7.61], [-1.564, 3.088, 7.635], [-4.646, 3.088, 7.636], [0.001, 0.606, 8.45], [0.0, 2.493, 8.479], [-3.104, 2.491, 8.536], [-3.106, 0.59, 8.579], [-6.211, 4.981, 10.182], [-6.211, 3.093, 10.311], [-3.105, 3.08, 10.39], [-3.103, 4.988, 10.427], [-4.67, 2.443, 11.173], [-1.541, 2.446, 11.189], [-1.472, 0.581, 11.203], [-4.738, 0.582, 11.208], [-6.214, 0.342, 13.014], [-4.566, 2.893, 14.164], [-1.669, 2.889, 14.118], [-3.122, 0.376, 15.813], [-6.238, 0.919, 16.082], [-4.71, 3.192, 17.612], [-1.594, 3.207, 17.585], [-3.196, 0.852, 19.05], [-6.283, 0.746, 19.347], [-1.706, 3.219, 20.714], [-4.903, 3.216, 21.152]]}, "structure_relaxed_in_r2scan": {"lattice_angstrom": [[0.0, 4.974, 0.0], [-6.212, 0.0, 0.0], [-0.137, 0.034, 40.541]], "species": ["Y", "Sn", "Sn", "Y", "Sn", "Sn", "Y", "N", "Al", "Al", "N", "Al", "N", "N", "Al", "N", "Al", "Al", "N", "N", "N", "Al", "Al", "Al", "N", "Al", "N", "Al", "N", "Al", "N", "Al", "N", "Al", "N", "Al", "N", "Al", "N", "Al", "N", "Al", "N", "Al", "N", "Al", "N", "Al", "N", "Al", "N", "Al", "N", "Al", "N", "Al", "N", "Al", "N", "Al", "N", "Al", "N", "Al", "Al", "N", "N", "N", "Al", "Al", "N", "Al", "N", "N", "Al", "Al", "Al", "N", "N", "Y", "Sn", "Sn", "Y", "Sn", "Sn", "Sn", "Sn", "Y", "Sn", "Sn"], "cartesian_positions_angstrom": [[-3.105, 0.937, -18.147], [-6.228, 0.524, -17.302], [-1.795, 3.334, -16.216], [-4.873, 2.942, -15.567], [-3.134, 0.42, -14.215], [-6.088, 0.438, -14.004], [-1.521, 2.864, -13.026], [-3.03, 3.085, -11.193], [-0.009, 4.945, -11.178], [-3.104, 4.942, -11.21], [-0.08, 3.09, -11.159], [-4.659, 2.512, -10.431], [-4.654, 0.602, -10.374], [-1.564, 0.61, -10.311], [-1.561, 2.497, -10.189], [-4.657, 3.078, -8.564], [-4.657, 4.976, -8.548], [-1.557, 4.979, -8.5], [-1.557, 3.093, -8.442], [-6.203, 0.6, -7.636], [-3.117, 0.6, -7.63], [-6.19, 2.5, -7.62], [-3.13, 2.499, -7.615], [0.003, 0.013, -5.832], [0.006, 3.088, -5.827], [-3.109, 0.012, -5.83], [-3.112, 3.088, -5.824], [-1.553, 2.501, -4.931], [-1.553, 0.602, -4.931], [-4.659, 2.501, -4.931], [-4.659, 0.602, -4.931], [-4.659, 0.014, -3.138], [-4.659, 3.089, -3.138], [-1.553, 0.014, -3.138], [-1.553, 3.089, -3.138], [0.0, 2.501, -2.242], [0.0, 0.602, -2.242], [-3.106, 2.501, -2.242], [-3.106, 0.602, -2.242], [-3.106, 0.014, -0.448], [-3.106, 3.089, -0.448], [0.0, 0.014, -0.448], [0.0, 3.089, -0.448], [-4.659, 2.501, 0.448], [-4.659, 0.602, 0.448], [-1.553, 2.501, 0.448], [-1.553, 0.602, 0.448], [-1.553, 0.014, 2.242], [-1.553, 3.089, 2.242], [-4.659, 0.014, 2.242], [-4.659, 3.089, 2.242], [-3.106, 2.501, 3.138], [-3.106, 0.602, 3.138], [0.0, 2.501, 3.138], [0.0, 0.602, 3.138], [0.0, 0.014, 4.931], [0.0, 3.089, 4.931], [-3.106, 0.014, 4.931], [-3.106, 3.089, 4.931], [-1.556, 2.498, 5.828], [-1.559, 0.6, 5.829], [-4.655, 2.498, 5.828], [-4.653, 0.6, 5.829], [-1.574, 4.981, 7.618], [-4.635, 4.981, 7.618], [-1.561, 3.081, 7.631], [-4.647, 3.081, 7.631], [0.002, 0.597, 8.448], [0.002, 2.484, 8.496], [-3.104, 2.484, 8.542], [-3.104, 0.586, 8.567], [-6.209, 4.967, 10.195], [-6.208, 3.081, 10.304], [-3.102, 3.08, 10.37], [-3.103, 4.99, 10.428], [-4.659, 2.447, 11.191], [-1.545, 2.448, 11.19], [-1.471, 0.587, 11.187], [-4.735, 0.585, 11.186], [-6.209, 0.451, 13.032], [-4.546, 3.0, 14.061], [-1.636, 2.997, 14.07], [-3.088, 0.409, 15.694], [-6.181, 1.401, 16.105], [-4.777, 3.584, 17.825], [-1.612, 3.568, 17.805], [-3.253, 1.314, 19.143], [-6.331, 1.036, 19.694], [-1.783, 3.488, 21.002], [-4.994, 3.462, 21.409]]}}, {"contact_face": "(100)", "contact_strains_percent": [5.9, -0.8], "area_angstrom2": 46.3, "formula": "Al54N54Sn18Y8", "electron_barrier_eV": 2.53, "hole_barrier_eV": 3.08, "interface_energy_J_per_m2": 1.2, "k_mesh": [6, 4, 1], "largest_force_eV_per_angstrom": 0.021, "relaxation_settled": true, "thickest_mixed_layer_angstrom": 0.0, "contact_atoms": 26, "contact_atoms_over_3.6_angstrom_from_the_semiconductors": 18, "structure_from_the_learned_potential": {"lattice_angstrom": [[0.0, 4.974, 0.0], [-9.318, 0.0, 0.0], [-3.084, -2.483, 40.361]], "species": ["Sn", "Sn", "Sn", "Sn", "Sn", "Y", "Y", "N", "N", "N", "Al", "Al", "Al", "Al", "Al", "N", "N", "N", "Al", "N", "N", "Al", "Al", "Al", "N", "N", "N", "N", "Al", "Al", "Al", "Al", "N", "Al", "N", "Al", "N", "Al", "N", "Al", "N", "Al", "N", "Al", "N", "Al", "N", "Al", "N", "Al", "N", "Al", "N", "Al", "N", "Al", "N", "Al", "N", "Al", "N", "Al", "N", "Al", "N", "Al", "N", "Al", "N", "Al", "N", "Al", "N", "Al", "N", "Al", "N", "Al", "N", "Al", "N", "Al", "N", "Al", "N", "Al", "N", "Al", "N", "Al", "N", "Al", "Al", "Al", "N", "N", "N", "N", "Al", "Al", "Al", "N", "N", "Al", "N", "N", "N", "Al", "Al", "Al", "Al", "Al", "N", "N", "N", "Y", "Y", "Sn", "Sn", "Sn", "Sn", "Sn", "Y", "Y", "Sn", "Sn", "Sn", "Sn", "Sn", "Sn", "Y", "Y", "Sn", "Sn"], "cartesian_positions_angstrom": [[-9.296, 0.33, -15.812], [-6.762, 2.91, -15.636], [-2.524, 2.901, -15.63], [-6.89, 0.403, -13.808], [-2.387, 0.398, -13.792], [-9.301, 2.8, -13.598], [-4.646, 2.828, -13.073], [-9.318, 3.082, -11.317], [-6.119, 3.066, -11.221], [-3.2, 3.068, -11.217], [-0.006, 4.95, -11.183], [-6.206, 4.938, -11.143], [-3.115, 4.94, -11.136], [-7.735, 2.501, -10.404], [-1.583, 2.502, -10.402], [-7.777, 0.597, -10.342], [-1.546, 0.598, -10.334], [-4.662, 0.602, -10.278], [-4.661, 2.491, -10.183], [-7.762, 3.077, -8.583], [-1.557, 3.077, -8.581], [-7.77, 4.977, -8.513], [-1.55, 4.977, -8.509], [-4.66, 4.975, -8.457], [-4.66, 3.089, -8.447], [-9.318, 0.597, -7.636], [-6.226, 0.6, -7.621], [-3.095, 0.6, -7.62], [-0.0, 2.498, -7.653], [-3.083, 2.497, -7.604], [-6.237, 2.497, -7.604], [-6.216, 0.012, -5.811], [-6.218, 3.089, -5.83], [-3.102, 0.012, -5.811], [-3.1, 3.09, -5.829], [0.0, 0.012, -5.824], [0.0, 3.085, -5.858], [-7.765, 2.501, -4.931], [-7.765, 0.602, -4.931], [-4.659, 2.501, -4.931], [-4.659, 0.602, -4.931], [-1.553, 2.501, -4.931], [-1.553, 0.602, -4.931], [-4.659, 0.014, -3.138], [-4.659, 3.089, -3.138], [-1.553, 0.014, -3.138], [-1.553, 3.089, -3.138], [-7.765, 0.014, -3.138], [-7.765, 3.089, -3.138], [-6.212, 2.501, -2.242], [-6.212, 0.602, -2.242], [-3.106, 2.501, -2.242], [-3.106, 0.602, -2.242], [0.0, 2.501, -2.242], [0.0, 0.602, -2.242], [-3.106, 0.014, -0.448], [-3.106, 3.089, -0.448], [0.0, 0.014, -0.448], [0.0, 3.089, -0.448], [-6.212, 0.014, -0.448], [-6.212, 3.089, -0.448], [-4.659, 2.501, 0.448], [-4.659, 0.602, 0.448], [-1.553, 2.501, 0.448], [-1.553, 0.602, 0.448], [-7.765, 2.501, 0.448], [-7.765, 0.602, 0.448], [-1.553, 0.014, 2.242], [-1.553, 3.089, 2.242], [-7.765, 0.014, 2.242], [-7.765, 3.089, 2.242], [-4.659, 0.014, 2.242], [-4.659, 3.089, 2.242], [-3.106, 2.501, 3.138], [-3.106, 0.602, 3.138], [0.0, 2.501, 3.138], [0.0, 0.602, 3.138], [-6.212, 2.501, 3.138], [-6.212, 0.602, 3.138], [0.0, 0.014, 4.931], [0.0, 3.089, 4.931], [-6.212, 0.014, 4.931], [-6.212, 3.089, 4.931], [-3.106, 0.014, 4.931], [-3.106, 3.089, 4.931], [-1.549, 2.5, 5.811], [-1.547, 0.604, 5.829], [-7.764, 2.5, 5.823], [-7.765, 0.599, 5.857], [-4.663, 2.5, 5.812], [-4.666, 0.604, 5.83], [-1.528, 4.985, 7.604], [-4.682, 4.985, 7.604], [-7.763, 4.986, 7.652], [-1.54, 3.088, 7.62], [-4.671, 3.088, 7.621], [-7.762, 3.085, 7.635], [-3.105, 0.604, 8.449], [-3.105, 2.491, 8.458], [-9.312, 2.492, 8.506], [-6.214, 2.492, 8.512], [-0.001, 0.593, 8.58], [-6.208, 0.592, 8.583], [-3.105, 4.979, 10.185], [-3.106, 3.09, 10.278], [-9.307, 3.088, 10.329], [-6.22, 3.086, 10.341], [-0.026, 4.991, 10.402], [-6.177, 4.99, 10.404], [-1.558, 2.458, 11.134], [-4.65, 2.454, 11.146], [-7.77, 2.464, 11.177], [-1.642, 0.584, 11.216], [-4.562, 0.582, 11.226], [-7.761, 0.597, 11.32], [-3.075, 0.352, 13.075], [-7.726, 0.319, 13.602], [-0.826, 2.894, 13.787], [-5.288, 2.896, 13.821], [-0.945, 0.428, 15.626], [-5.19, 0.432, 15.644], [-7.711, 2.822, 15.814], [-3.058, 0.379, 18.054], [-7.736, 0.346, 17.863], [-5.324, 2.866, 17.921], [-0.798, 2.862, 17.919], [-3.057, 2.86, 20.283], [-7.722, 2.863, 20.078], [-5.395, 0.406, 20.173], [-0.735, 0.408, 20.186], [-3.07, 0.344, 22.499], [-7.719, 0.385, 22.311], [-5.458, 2.864, 22.442], [-0.663, 2.864, 22.449]]}, "structure_relaxed_in_r2scan": {"lattice_angstrom": [[0.0, 4.974, 0.0], [-9.318, 0.0, 0.0], [-3.083, -2.512, 40.378]], "species": ["Sn", "Sn", "Sn", "Sn", "Sn", "Y", "Y", "N", "N", "N", "Al", "Al", "Al", "Al", "Al", "N", "N", "N", "Al", "N", "N", "Al", "Al", "Al", "N", "N", "N", "N", "Al", "Al", "Al", "Al", "N", "Al", "N", "Al", "N", "Al", "N", "Al", "N", "Al", "N", "Al", "N", "Al", "N", "Al", "N", "Al", "N", "Al", "N", "Al", "N", "Al", "N", "Al", "N", "Al", "N", "Al", "N", "Al", "N", "Al", "N", "Al", "N", "Al", "N", "Al", "N", "Al", "N", "Al", "N", "Al", "N", "Al", "N", "Al", "N", "Al", "N", "Al", "N", "Al", "N", "Al", "N", "Al", "Al", "Al", "N", "N", "N", "N", "Al", "Al", "Al", "N", "N", "Al", "N", "N", "N", "Al", "Al", "Al", "Al", "Al", "N", "N", "N", "Y", "Y", "Sn", "Sn", "Sn", "Sn", "Sn", "Y", "Y", "Sn", "Sn", "Sn", "Sn", "Sn", "Sn", "Y", "Y", "Sn", "Sn"], "cartesian_positions_angstrom": [[-9.298, 0.389, -15.792], [-6.758, 2.946, -15.649], [-2.528, 2.946, -15.644], [-6.851, 0.43, -13.802], [-2.43, 0.43, -13.794], [-9.303, 2.855, -13.65], [-4.649, 2.861, -13.092], [-9.317, 3.099, -11.311], [-6.122, 3.087, -11.196], [-3.195, 3.088, -11.194], [-0.002, 4.973, -11.224], [-6.215, 4.954, -11.152], [-3.103, 4.955, -11.15], [-7.741, 2.514, -10.413], [-1.576, 2.514, -10.412], [-7.779, 0.611, -10.322], [-1.54, 0.611, -10.32], [-4.659, 0.612, -10.28], [-4.659, 2.499, -10.197], [-7.764, 3.086, -8.566], [-1.553, 3.086, -8.565], [-7.773, 4.984, -8.524], [-1.545, 4.984, -8.522], [-4.659, 4.983, -8.48], [-4.659, 3.095, -8.442], [-9.318, 0.602, -7.626], [-6.224, 0.603, -7.619], [-3.095, 0.603, -7.618], [0.0, 2.504, -7.658], [-3.082, 2.502, -7.614], [-6.236, 2.502, -7.614], [-6.216, 0.014, -5.824], [-6.218, 3.09, -5.822], [-3.102, 0.014, -5.824], [-3.1, 3.09, -5.822], [0.0, 0.014, -5.832], [0.0, 3.086, -5.846], [-7.765, 2.501, -4.931], [-7.765, 0.602, -4.931], [-4.659, 2.501, -4.931], [-4.659, 0.602, -4.931], [-1.553, 2.501, -4.931], [-1.553, 0.602, -4.931], [-4.659, 0.014, -3.138], [-4.659, 3.089, -3.138], [-1.553, 0.014, -3.138], [-1.553, 3.089, -3.138], [-7.765, 0.014, -3.138], [-7.765, 3.089, -3.138], [-6.212, 2.501, -2.242], [-6.212, 0.602, -2.242], [-3.106, 2.501, -2.242], [-3.106, 0.602, -2.242], [0.0, 2.501, -2.242], [0.0, 0.602, -2.242], [-3.106, 0.014, -0.448], [-3.106, 3.089, -0.448], [0.0, 0.014, -0.448], [0.0, 3.089, -0.448], [-6.212, 0.014, -0.448], [-6.212, 3.089, -0.448], [-4.659, 2.501, 0.448], [-4.659, 0.602, 0.448], [-1.553, 2.501, 0.448], [-1.553, 0.602, 0.448], [-7.765, 2.501, 0.448], [-7.765, 0.602, 0.448], [-1.553, 0.014, 2.242], [-1.553, 3.089, 2.242], [-7.765, 0.014, 2.242], [-7.765, 3.089, 2.242], [-4.659, 0.014, 2.242], [-4.659, 3.089, 2.242], [-3.106, 2.501, 3.138], [-3.106, 0.602, 3.138], [0.0, 2.501, 3.138], [0.0, 0.602, 3.138], [-6.212, 2.501, 3.138], [-6.212, 0.602, 3.138], [0.0, 0.014, 4.931], [0.0, 3.089, 4.931], [-6.212, 0.014, 4.931], [-6.212, 3.089, 4.931], [-3.106, 0.014, 4.931], [-3.106, 3.089, 4.931], [-1.549, 2.5, 5.823], [-1.547, 0.603, 5.822], [-7.764, 2.5, 5.832], [-7.765, 0.598, 5.846], [-4.663, 2.5, 5.824], [-4.665, 0.602, 5.822], [-1.528, 4.987, 7.614], [-4.683, 4.987, 7.614], [-7.764, 4.989, 7.658], [-1.542, 3.088, 7.618], [-4.67, 3.088, 7.619], [-7.764, 3.087, 7.625], [-3.106, 0.606, 8.442], [-3.106, 2.494, 8.48], [-9.31, 2.496, 8.521], [-6.22, 2.496, 8.525], [0.001, 0.598, 8.565], [-6.211, 0.598, 8.566], [-3.107, 4.982, 10.196], [-3.107, 3.095, 10.28], [-9.305, 3.095, 10.318], [-6.226, 3.094, 10.325], [-0.021, 4.998, 10.411], [-6.186, 4.997, 10.412], [-1.55, 2.465, 11.148], [-4.662, 2.463, 11.154], [-7.769, 2.483, 11.224], [-1.64, 0.597, 11.193], [-4.568, 0.596, 11.198], [-7.762, 0.609, 11.311], [-3.082, 0.369, 13.092], [-7.73, 0.361, 13.649], [-0.85, 2.909, 13.787], [-5.275, 2.908, 13.808], [-0.954, 0.45, 15.639], [-5.186, 0.448, 15.652], [-7.72, 2.865, 15.792], [-3.062, 0.388, 18.033], [-7.733, 0.384, 17.828], [-5.334, 2.89, 17.894], [-0.798, 2.889, 17.894], [-3.063, 2.897, 20.303], [-7.722, 2.899, 20.074], [-5.396, 0.487, 20.186], [-0.738, 0.487, 20.19], [-3.068, 0.372, 22.55], [-7.724, 0.383, 22.343], [-5.456, 2.882, 22.482], [-0.675, 2.882, 22.484]]}}], "notes_on_the_results": {"notes": ["the search could add or remove atoms at the chemical potentials given, as if from a reservoir, and the interface energy includes what that gained; had the two crystals been their only source, with pure elements left over, the same cells would give 1.51 J/m², or less if those elements reacted in turn"]}, "run_times": ["structure search with the learned potential PET-MAD, 3 runs (90 to 186 atoms): 506 to 942 s each on 16 vCPUs (AMD EPYC).", "r²SCAN relaxation in our DFT code, 2 runs (90 to 134 atoms): 150 to 179 s each on 16 vCPUs (AMD EPYC).", "r²SCAN single point in our DFT code (90 atoms): 121 s on 16 vCPUs (AMD EPYC).", "r²SCAN single point in our DFT code (134 atoms): 121 s on 16 vCPUs (AMD EPYC)."]}